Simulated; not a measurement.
{"material": "BaSn₀.₅Ge₀.₅O₃/SrZr₀.₇₅Hf₀.₂₅O₃ on BaSn₀.₅Ge₀.₅O₃(001)", "family": "junctions of perovskite oxides", "design": {"substrate": "BaSn0.5Ge0.5O3", "face": "001", "first": "BaSn0.5Ge0.5O3", "second": "SrZr0.75Hf0.25O3"}, "junction": "BaSn₀.₅Ge₀.₅O₃/SrZr₀.₇₅Hf₀.₂₅O₃ on BaSn₀.₅Ge₀.₅O₃(001)", "structure": "perovskite", "substrate": "BaSn₀.₅Ge₀.₅O₃", "face": "(001)", "method": {"program": "dft", "version": "0.2.0 for most permittivities and relaxations of superlattices", "settings": "PAW at 520 eV. Each layer is relaxed in r²SCAN as a strained bulk crystal. Its band edges are those of a dielectric-dependent hybrid, which is PBE0 with its share of exact exchange set once to the inverse of the layer's electronic permittivity in r²SCAN. r²SCAN adds the shifts from a finer k-mesh and from spin–orbit coupling. The potentials at the atoms of an r²SCAN superlattice line up the two layers, whose middles are held while the interfaces relax, and the barriers are the mean of its two interfaces'."}, "check_against_measurements": {"summary": "The barrier for holes was compared with five measured junctions (Schafranek et al., 2011; Treske et al., 2015; Baniecki et al., 2017; Kim et al., 2019; Hoffmann et al., 2026), which are too few for a verdict. Two of the five are photoemission values that their authors think 0.3 and 0.4 eV too small, and two more junctions were left out since laboratories disagree. Its mean error was 0.58 eV in a value, more than the measured values' mean size of 0.34 eV, and 0.43 eV in a change between two junctions, which beats predicting no change (0.73 eV) only through one of the five. Two barriers calculated as 1.1 eV were measured as 0.16 and 0.30 eV, and one calculated as −0.54 eV as 0.15 eV. HSE06, which hadn't been chosen beforehand, did better on the same five, with 0.37 eV in a value and 0.16 eV in a change. The barrier for electrons did worse than predicting no change, with a mean error of 1.2 eV on six junctions, whose values were derived from valence offsets and gaps, or from tunnelling fits that their authors call underestimates (Kim et al., 2017 and 2019; Cho et al., 2021). Alloys and the gaps are unchecked.", "properties": {"barrier for holes": {"bar": "missed, with too few cases, an error in a change of 0.43 eV, against a bar of 0.35 and 0.73 for predicting no change, and an error in a value of 0.58 eV, against a bar of 0.17", "least_change_taken_as_resolved": "0.75 eV"}}, "failed": {"barrier for electrons": "an error in a change of 0.83 eV, against a bar of 0.13 and 0.27 for predicting no change"}}, "warnings": "An alloy is one small ordered cell, the interfaces are undoped, and the atoms don't vibrate. Whether a layer could be grown, or would relax its strain, separate or take another structure, is untested. Each bulk layer keeps a centre of inversion, so a ferroelectric is calculated unpolarised. The superlattice's free planes can polarise. In five junctions with a titanate, barring their moves in the plane changed the r²SCAN line-up by up to 0.05 eV. Relaxed in the DFT code's r²SCAN, eleven alloys' lattice constants lay from 0.1% below to 0.8% above the interpolated ones, so an alloy's strains can be out by that much. Two B cations in equal amounts are in rock-salt order, whose gap may be far from a random alloy's. The layers share an AO plane at one interface and a BO₂ plane at the other, and the barriers are the mean of the two. Those planes leave no charge even where the cations' valences differ, so any electron gas is left out.", "definitions": "The barrier for electrons is the second layer's conduction edge less the first's, and that for holes is the first's valence edge less the second's. Of the four methods, the last is the result, and the only one that the check against measurements speaks of. The substrate only sets the lattice in the plane. Strain is positive under tension, against a lattice that in an alloy is interpolated linearly between calculated ones.", "barriers_from_the_first_layer_into_the_second_eV": {"r²SCAN": {"electrons": 3.339, "holes": 0.222}, "HSE06": {"electrons": 3.504, "holes": 0.139}, "dielectric-dependent hybrid": {"electrons": 3.65, "holes": 0.331}, "that hybrid with spin–orbit coupling": {"electrons": 3.631, "holes": 0.313}}, "calculated_alignment": "straddling (type I)", "layers": [{"material": "BaSn₀.₅Ge₀.₅O₃", "is_an_ordered_model_of_an_alloy": true, "strains_along_the_cell_vectors_in_the_plane_percent": [0.0, 0.0], "principal_strains_in_the_plane_percent": [0.0, 0.0], "strain_along_the_growth_percent": -0.35, "mean_bonds_A": {"Sn–O": 2.084, "Ge–O": 1.936}, "mean_B_O_B_angles_degrees": {"in the plane": 180.0, "across the plane": 180.0}, "electronic_permittivity_r2scan": 4.82, "share_of_exact_exchange": 0.208, "orbitals_of_the_edges_r2scan": {"valence": {"O 2p": 1.0}, "conduction": {"O 2s": 0.249, "Sn 5s": 0.409, "Ge 4s": 0.318, "Ba 6s": 0.019}}, "gap_eV": {"r²SCAN": 0.775, "HSE06": 1.753, "dielectric-dependent hybrid": 2.043, "that hybrid with spin–orbit coupling": 2.042}, "structure_before_relaxing_A": {"symbols": ["O", "O", "O", "O", "O", "O", "O", "O", "O", "O", "O", "O", "Sn", "Ge", "Ge", "Sn", "Ba", "Ba", "Ba", "Ba"], "cell": [[5.692, 0.0, 0.0], [0.0, 5.692, 0.0], [0.0, 0.0, 8.049]], "positions": [[1.2807, 1.5653, -0.201243], [4.1267, 1.2807, 0.201243], [1.5653, 4.4113, -0.201243], [4.4113, 4.1267, 0.201243], [0.284575, 0.0, 2.01225], [2.561425, 2.846, 2.01225], [1.2807, 1.5653, 4.225743], [4.1267, 1.2807, 3.823257], [1.5653, 4.4113, 4.225743], [4.4113, 4.1267, 3.823257], [-0.284575, 0.0, 6.03675], [3.130575, 2.846, 6.03675], [0.0, 0.0, 0.0], [2.846, 2.846, 0.0], [0.0, 0.0, 4.0245], [2.846, 2.846, 4.0245], [2.846, 0.0, 2.01225], [0.0, 2.846, 2.01225], [2.846, 0.0, 6.03675], [0.0, 2.846, 6.03675]]}, "structure_after_relaxing_A": {"symbols": ["O", "O", "O", "O", "O", "O", "O", "O", "O", "O", "O", "O", "Sn", "Ge", "Ge", "Sn", "Ba", "Ba", "Ba", "Ba"], "cell": [[5.692, 0.0, 0.0], [0.0, 5.692, 0.0], [6.8e-05, 0.0, 8.020564]], "positions": [[1.474788, 1.474728, 8.020514], [4.217228, 1.47477, 4.9e-05], [1.47484, 4.21723, 8.020515], [4.21728, 4.217272, 5e-05], [0.000116, 1.7e-05, 2.080314], [2.845917, 2.846017, 1.929969], [1.371261, 1.37123, 4.010331], [4.320754, 1.371272, 4.010232], [1.371314, 4.320728, 4.010332], [4.320806, 4.32077, 4.010233], [5.691951, -1.7e-05, 5.940251], [2.84615, 2.845983, 6.090596], [-0.0, 0.0, 0.0], [2.846, 2.846, -0.0], [3.4e-05, 0.0, 4.010282], [2.846034, 2.846, 4.010282], [2.846047, 2.1e-05, 2.005138], [-1.4e-05, 2.846021, 2.005144], [2.84602, -2.1e-05, 6.015426], [8.1e-05, 2.845979, 6.015421]]}}, {"material": "SrZr₀.₇₅Hf₀.₂₅O₃", "is_an_ordered_model_of_an_alloy": true, "strains_along_the_cell_vectors_in_the_plane_percent": [-1.93, -1.93], "principal_strains_in_the_plane_percent": [-1.93, -1.93], "strain_along_the_growth_percent": 1.39, "mean_bonds_A": {"Zr–O": 2.086, "Hf–O": 2.073}, "mean_B_O_B_angles_degrees": {"in the plane": 153.7, "across the plane": 159.6}, "electronic_permittivity_r2scan": 4.21, "share_of_exact_exchange": 0.237, "orbitals_of_the_edges_r2scan": {"valence": {"O 2p": 0.982, "Zr 4p": 0.009}, "conduction": {"O 2p": 0.027, "Zr 4d": 0.805, "Hf 5d": 0.167}}, "gap_eV": {"r²SCAN": 4.337, "HSE06": 5.397, "dielectric-dependent hybrid": 6.024, "that hybrid with spin–orbit coupling": 5.986}, "structure_before_relaxing_A": {"symbols": ["O", "O", "O", "O", "O", "O", "O", "O", "O", "O", "O", "O", "Zr", "Zr", "Zr", "Hf", "Sr", "Sr", "Sr", "Sr"], "cell": [[5.692, 0.0, 0.0], [0.0, 5.692, 0.0], [0.0, 0.0, 8.304526]], "positions": [[1.2807, 1.5653, -0.207616], [4.1267, 1.2807, 0.207616], [1.5653, 4.4113, -0.207616], [4.4113, 4.1267, 0.207616], [0.284597, 0.0, 2.076132], [2.561403, 2.846, 2.076132], [1.2807, 1.5653, 4.359879], [4.1267, 1.2807, 3.944647], [1.5653, 4.4113, 4.359879], [4.4113, 4.1267, 3.944647], [-0.284597, 0.0, 6.228395], [3.130597, 2.846, 6.228395], [0.0, 0.0, 0.0], [2.846, 2.846, 0.0], [0.0, 0.0, 4.152263], [2.846, 2.846, 4.152263], [2.846, 0.0, 2.076132], [0.0, 2.846, 2.076132], [2.846, 0.0, 6.228395], [0.0, 2.846, 6.228395]]}, "structure_after_relaxing_A": {"symbols": ["O", "O", "O", "O", "O", "O", "O", "O", "O", "O", "O", "O", "Zr", "Zr", "Zr", "Hf", "Sr", "Sr", "Sr", "Sr"], "cell": [[5.692, 0.0, 0.0], [0.0, 5.692, 0.0], [0.001083, -0.000753, 8.322047]], "positions": [[1.149242, 1.697913, 8.038069], [3.993504, 1.148114, 0.282043], [1.699579, 4.543133, 8.040004], [4.54384, 3.993335, 0.283978], [0.367337, 0.088861, 2.081261], [2.483306, 2.930908, 2.090952], [1.173085, 1.683527, 4.444354], [4.007818, 1.170999, 3.879697], [1.685265, 4.520248, 4.44235], [4.519998, 4.007721, 3.877693], [5.325745, -0.089614, 6.240786], [3.209777, 2.760339, 6.231095], [0.0, 0.0, 0.0], [2.846, 2.846, 0.0], [0.000541, -0.000376, 4.161023], [2.846541, 2.845624, 4.161023], [2.869826, -0.162577, 2.08755], [-0.022727, 2.68454, 2.086988], [2.823256, 0.161824, 6.234497], [0.023809, 3.006707, 6.235059]]}}], "superlattice": {"thicknesses_A": {"BaSn₀.₅Ge₀.₅O₃": 22.1, "SrZr₀.₇₅Hf₀.₂₅O₃": 27.0}, "atoms_held": [1, 3, 6, 8, 11, 14, 17, 20, 23, 26, 29, 31, 34, 36, 39, 42, 45, 48, 51, 53, 56, 59, 63, 66, 70, 73, 76, 79, 82, 85, 89, 92, 95, 98, 102, 105, 108, 111, 115, 118], "structure_before_relaxing_A": {"symbols": ["O", "O", "O", "O", "O", "O", "O", "O", "O", "O", "O", "O", "O", "O", "O", "O", "O", "O", "O", "O", "O", "O", "O", "O", "O", "O", "O", "O", "O", "O", "O", "O", "O", "Sn", "Sn", "Sn", "Ge", "Ge", "Ge", "Ge", "Ge", "Sn", "Sn", "Sn", "Ba", "Ba", "Ba", "Ba", "Ba", "Ba", "Ba", "Ba", "Ba", "Ba", "Ba", "O", "O", "O", "O", "O", "O", "O", "O", "O", "O", "O", "O", "O", "O", "O", "O", "O", "O", "O", "O", "O", "O", "O", "O", "O", "O", "O", "O", "O", "O", "O", "O", "O", "O", "O", "O", "O", "O", "O", "Zr", "Zr", "Zr", "Zr", "Zr", "Zr", "Zr", "Zr", "Zr", "Zr", "Hf", "Hf", "Hf", "Sr", "Sr", "Sr", "Sr", "Sr", "Sr", "Sr", "Sr", "Sr", "Sr", "Sr", "Sr", "Sr"], "cell": [[5.692, 0.0, 0.0], [0.0, 5.692, 0.0], [0.003707, -0.002447, 49.103204]], "positions": [[1.478427, 1.472281, 49.103154], [1.474788, 1.474728, 8.020514], [1.474856, 1.474728, 16.041078], [4.217296, 1.47477, 8.020613], [4.217364, 1.47477, 16.041177], [1.478479, 4.214783, 49.103155], [1.47484, 4.21723, 8.020515], [1.474908, 4.21723, 16.041079], [4.217348, 4.217272, 8.020614], [4.217416, 4.217272, 16.041178], [5.692116, 1.7e-05, 2.080314], [5.692184, 1.7e-05, 10.100878], [5.692252, 1.7e-05, 18.121442], [2.845917, 2.846017, 1.929969], [2.845985, 2.846017, 9.950533], [2.846053, 2.846017, 17.971097], [1.371261, 1.37123, 4.010331], [1.371329, 1.37123, 12.030895], [1.371397, 1.37123, 20.051459], [4.320754, 1.371272, 4.010232], [4.320822, 1.371272, 12.030796], [4.32089, 1.371272, 20.05136], [1.371314, 4.320728, 4.010332], [1.371382, 4.320728, 12.030896], [1.37145, 4.320728, 20.05146], [4.320806, 4.32077, 4.010233], [4.320874, 4.32077, 12.030797], [4.320942, 4.32077, 20.051361], [5.691951, -1.7e-05, 5.940251], [5.692019, -1.7e-05, 13.960815], [2.84615, 2.845983, 6.090596], [2.846218, 2.845983, 14.11116], [2.846286, 2.845983, 22.131724], [0.0, -0.0, -0.0], [5.692068, -0.0, 8.020564], [5.692136, -0.0, 16.041128], [2.846068, 2.846, 8.020564], [2.846136, 2.846, 16.041128], [5.692034, -0.0, 4.010282], [5.692102, -0.0, 12.030846], [5.69217, -0.0, 20.05141], [2.846034, 2.846, 4.010282], [2.846102, 2.846, 12.030846], [2.84617, 2.846, 20.05141], [2.846047, 2.1e-05, 2.005138], [2.846115, 2.1e-05, 10.025702], [2.846183, 2.1e-05, 18.046266], [5.691986, 2.846021, 2.005144], [5.692054, 2.846021, 10.025708], [5.692122, 2.846021, 18.046272], [2.84602, -2.1e-05, 6.015426], [2.846088, -2.1e-05, 14.03599], [5.692081, 2.845979, 6.015421], [5.692149, 2.845979, 14.035985], [5.692217, 2.845979, 22.056549], [1.148617, 1.698478, 23.853085], [1.1497, 1.697725, 32.175132], [1.150783, 1.696972, 40.497179], [3.993962, 1.147926, 24.419106], [3.995045, 1.147173, 32.741153], [3.996128, 1.14642, 41.0632], [3.993504, 1.148114, 0.282043], [1.698954, 4.543698, 23.85502], [1.700037, 4.542945, 32.177067], [1.70112, 4.542192, 40.499114], [4.544298, 3.993147, 24.421041], [4.545381, 3.992394, 32.743088], [4.546464, 3.991641, 41.065135], [4.54384, 3.993335, 0.283978], [0.367795, 0.088673, 26.218324], [0.368878, 0.08792, 34.540371], [0.369961, 0.087167, 42.862418], [2.483764, 2.93072, 26.228015], [2.484847, 2.929967, 34.550062], [2.48593, 2.929214, 42.872109], [1.173543, 1.683339, 28.581417], [1.174626, 1.682586, 36.903464], [1.175709, 1.681833, 45.225511], [4.008276, 1.170811, 28.01676], [4.009359, 1.170058, 36.338807], [4.010442, 1.169305, 44.660854], [1.685723, 4.52006, 28.579413], [1.686806, 4.519307, 36.90146], [1.687889, 4.518554, 45.223507], [4.520456, 4.007533, 28.014756], [4.521539, 4.00678, 36.336803], [4.522622, 4.006027, 44.65885], [5.32512, 5.602951, 22.055802], [5.326203, 5.602198, 30.377849], [5.327286, 5.601445, 38.699896], [5.328369, 5.600692, 47.021943], [3.210235, 2.760151, 30.368158], [3.211318, 2.759398, 38.690205], [3.212401, 2.758645, 47.012252], [5.692458, -0.000188, 24.137063], [5.693541, -0.000941, 32.45911], [5.694624, -0.001694, 40.781157], [2.846458, 2.845812, 24.137063], [2.847541, 2.845059, 32.45911], [2.848624, 2.844306, 40.781157], [2.846, 2.846, 0.0], [5.692999, -0.000564, 28.298086], [5.694082, -0.001317, 36.620133], [5.695165, -0.00207, 44.94218], [2.846999, 2.845436, 28.298086], [2.848082, 2.844683, 36.620133], [2.849165, 2.84393, 44.94218], [2.870284, 5.529235, 26.224613], [2.871367, 5.528482, 34.54666], [2.87245, 5.527729, 42.868707], [5.669731, 2.684352, 26.224051], [5.670814, 2.683599, 34.546098], [5.671897, 2.682846, 42.868145], [2.822631, 0.162389, 22.049513], [2.823714, 0.161636, 30.37156], [2.824797, 0.160883, 38.693607], [2.82588, 0.16013, 47.015654], [0.024267, 3.006519, 30.372122], [0.02535, 3.005766, 38.694169], [0.026433, 3.005013, 47.016216]]}, "structure_after_relaxing_A": {"symbols": ["O", "O", "O", "O", "O", "O", "O", "O", "O", "O", "O", "O", "O", "O", "O", "O", "O", "O", "O", "O", "O", "O", "O", "O", "O", "O", "O", "O", "O", "O", "O", "O", "O", "Sn", "Sn", "Sn", "Ge", "Ge", "Ge", "Ge", "Ge", "Sn", "Sn", "Sn", "Ba", "Ba", "Ba", "Ba", "Ba", "Ba", "Ba", "Ba", "Ba", "Ba", "Ba", "O", "O", "O", "O", "O", "O", "O", "O", "O", "O", "O", "O", "O", "O", "O", "O", "O", "O", "O", "O", "O", "O", "O", "O", "O", "O", "O", "O", "O", "O", "O", "O", "O", "O", "O", "O", "O", "O", "O", "Zr", "Zr", "Zr", "Zr", "Zr", "Zr", "Zr", "Zr", "Zr", "Zr", "Hf", "Hf", "Hf", "Sr", "Sr", "Sr", "Sr", "Sr", "Sr", "Sr", "Sr", "Sr", "Sr", "Sr", "Sr", "Sr"], "cell": [[5.692, 0.0, 0.0], [0.0, 5.692, 0.0], [0.003707, -0.002447, 49.103204]], "positions": [[1.239666, 1.585686, 48.859201], [1.474788, 1.474728, 8.020514], [1.470388, 1.479471, 16.034812], [4.217296, 1.47477, 8.020613], [4.214467, 1.476637, 16.047936], [1.572895, 4.459641, 48.860922], [1.47484, 4.21723, 8.020515], [1.473976, 4.218029, 16.030455], [4.217348, 4.217272, 8.020614], [4.216761, 4.214856, 16.044632], [5.756597, 0.001512, 2.09396], [5.692184, 1.7e-05, 10.100878], [5.712836, -0.007724, 18.115556], [2.773737, 2.849492, 2.026178], [2.845985, 2.846017, 9.950533], [2.823672, 2.851742, 17.959766], [1.381307, 1.353228, 4.05641], [1.371329, 1.37123, 12.030895], [1.394278, 1.339664, 20.092582], [4.331537, 1.374491, 4.007257], [4.320822, 1.371272, 12.030796], [4.323569, 1.37712, 20.015169], [1.356064, 4.308756, 4.056591], [1.371382, 4.320728, 12.030896], [1.371666, 4.330973, 20.106235], [4.315494, 4.32796, 4.006949], [4.320874, 4.32077, 12.030797], [4.282351, 4.358008, 20.041712], [5.675324, -0.001389, 5.956001], [5.692019, -1.7e-05, 13.960815], [2.854624, 2.845259, 6.109615], [2.846218, 2.845983, 14.11116], [2.915756, 2.78965, 22.043607], [-0.015725, 0.015612, -0.070461], [5.692068, 0.0, 8.020564], [5.691771, 0.000578, 16.040929], [2.846068, 2.846, 8.020564], [2.841133, 2.847909, 16.031252], [5.703983, -0.003178, 4.019397], [5.692102, 0.0, 12.030846], [5.678544, 0.007281, 20.065555], [2.839179, 2.843334, 4.056402], [2.846102, 2.846, 12.030846], [2.847449, 2.849492, 20.021448], [2.852001, -0.008631, 2.061735], [2.846115, 2.1e-05, 10.025702], [2.843269, 0.00276, 18.038997], [5.685245, 2.834941, 2.060207], [5.692054, 2.846021, 10.025708], [5.689445, 2.848845, 18.039913], [2.847881, -0.001855, 6.032306], [2.846088, -2.1e-05, 14.03599], [5.689126, 2.844582, 6.032124], [5.692149, 2.845979, 14.035985], [5.694772, 2.860441, 22.002275], [1.118306, 1.727497, 24.108492], [1.1497, 1.697725, 32.175132], [1.150512, 1.697358, 40.487666], [3.992522, 1.131379, 24.253256], [3.995045, 1.147173, 32.741153], [3.992873, 1.1451, 41.045797], [4.09884, 1.24678, 0.025244], [1.769329, 4.601124, 23.929825], [1.700037, 4.542945, 32.177067], [1.700426, 4.54372, 40.489167], [4.557124, 3.987999, 24.358163], [4.545381, 3.992394, 32.743088], [4.54892, 3.989687, 41.048033], [4.451939, 4.116099, 0.022882], [0.292784, 0.029468, 26.210125], [0.368878, 0.08792, 34.540371], [0.356525, 0.087679, 42.839852], [2.56396, 2.945298, 26.237202], [2.484847, 2.929967, 34.550062], [2.493984, 2.929205, 42.838168], [1.169081, 1.69298, 28.544336], [1.174626, 1.682586, 36.903464], [1.135714, 1.722806, 45.14313], [3.99497, 1.15317, 28.026117], [4.009359, 1.170058, 36.338807], [3.986568, 1.15068, 44.668436], [1.701299, 4.530122, 28.558821], [1.686806, 4.519307, 36.90146], [1.72381, 4.556396, 45.139781], [4.553373, 3.979564, 28.078537], [4.521539, 4.00678, 36.336803], [4.539619, 3.986835, 44.668639], [5.592639, 5.701372, 21.963088], [5.337196, 5.613108, 30.37907], [5.327286, 5.601445, 38.699896], [5.421155, 5.636736, 46.975087], [3.202821, 2.753109, 30.373836], [3.211318, 2.759398, 38.690205], [3.118567, 2.788047, 46.950496], [5.72641, -0.021921, 24.121613], [5.693541, -0.000941, 32.45911], [5.691406, -0.000112, 40.76708], [2.831968, 2.83434, 24.162953], [2.847541, 2.845059, 32.45911], [2.850905, 2.846378, 40.76106], [2.860896, 2.863026, -0.101321], [5.688743, -0.0007, 28.298366], [5.694082, -0.001317, 36.620133], [5.703581, -0.00432, 44.910716], [2.862433, 2.852602, 28.310452], [2.848082, 2.844683, 36.620133], [2.832746, 2.841277, 44.886359], [2.861754, 5.563212, 26.180465], [2.871367, 5.528482, 34.54666], [2.864388, 5.532834, 42.84692], [5.693499, 2.706819, 26.236552], [5.670814, 2.683599, 34.546098], [5.674852, 2.684962, 42.848035], [2.862567, 0.030516, 21.93125], [2.827101, 0.158243, 30.36718], [2.824797, 0.160883, 38.693607], [2.847315, 0.114185, 46.993164], [0.025849, 3.003961, 30.366555], [0.02535, 3.005766, 38.694169], [-0.005181, 2.960738, 46.993989]]}}, "run_times": ["r²SCAN relaxation of a strained layer in the DFT code, 4 runs (20 atoms): 33 to 76 s each on 16 vCPUs (AMD EPYC).", "r²SCAN bands and permittivity of a strained layer in the DFT code, 2 runs (20 atoms): 122 to 126 s each on 16 vCPUs (AMD EPYC).", "r²SCAN, HSE06, dielectric-dependent hybrid and spin–orbit levels of a strained layer in the DFT code, 2 runs (20 atoms): 149 to 331 s each on 16 vCPUs (AMD EPYC, Intel Xeon).", "r²SCAN relaxation of the superlattice (120 atoms): 222 s on 16 vCPUs (AMD EPYC)."]}